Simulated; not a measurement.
{"formula": "La2Ir3Sb4", "space_group": "Pnma", "property": "relaxed structure and formation energy", "method": {"name": "r²SCAN", "program": "our DFT code", "known_error": "On compounds other than oxides and halides in our tests, it missed measured formation enthalpies by 0.06 eV per atom and volumes by 1.6% on average. Its competing phases and elements may have used any of our builds. Put on one zero, their energies agreed within 0.13 meV per atom in nine of ten, but about one magnetic run in fifty ended in another state."}, "notes": ["A learned potential took the relaxation's first steps, and DFT finished it. No distortion of lower symmetry was looked for, except any that an order of spins or orbitals brings, so the crystal may be unstable against one.", "The values with spin–orbit coupling rest on a further run, with no atom moved. All the others leave it out. In our tests on six compounds, our DFT code and VASP differed by 0.01 eV per atom on average in the coupling's effect on the formation energy.", "The hull is built from a list of measured and predicted phases of these elements, in the same method. Most of those were relaxed by a learned potential and then loosely by DFT, which in a few left the potential's cell as it was.", "In our tests the cohesive energies of 22 transition metals missed by 0.4 eV per atom on average, and a compound carries its elements' errors in proportion.", "The states at the Fermi level are averaged over about 0.1 eV.", "A label such as La1 counts that element's sites, in the structure's order.", "The formation energy is relative to double hcp La, fcc Ir and rhombohedral Sb.", "Our list of phases has no other structure of this formula, so none was compared."], "structure": {"cell": {"a": 16.373, "b": 4.622, "c": 11.043}, "sites": [["La", "4c", 0.005, 0.25, 0.2483], ["La", "4c", 0.2497, 0.25, 0.0868], ["Ir", "4c", 0.0565, 0.25, 0.9657], ["Ir", "4c", 0.0916, 0.25, 0.5562], ["Ir", "4c", 0.3193, 0.25, 0.7773], ["Sb", "4c", 0.1517, 0.25, 0.7746], ["Sb", "4c", 0.2066, 0.25, 0.3846], ["Sb", "4c", 0.3963, 0.25, 0.5624], ["Sb", "4c", 0.4319, 0.25, 0.9493]], "relaxed_in": "r²SCAN", "before_relaxation": {"source": "a calculated one from the Materials Project", "space_group": "Pnma", "cell": {"a": 16.43, "b": 4.638, "c": 11.095}, "sites": [["La", "4c", 0.0058, 0.25, 0.2488], ["La", "4c", 0.2503, 0.25, 0.0876], ["Ir", "4c", 0.0566, 0.25, 0.9654], ["Ir", "4c", 0.0922, 0.25, 0.5568], ["Ir", "4c", 0.3193, 0.25, 0.7771], ["Sb", "4c", 0.1512, 0.25, 0.7755], ["Sb", "4c", 0.2081, 0.25, 0.3846], ["Sb", "4c", 0.3958, 0.25, 0.5623], ["Sb", "4c", 0.4319, 0.25, 0.9496]]}}, "values": {"formation_energy_eV_per_atom": -0.86, "energy_above_hull_meV_per_atom": 0, "cohesive_energy_eV_per_atom": 5.24, "band_gap_eV": 0.0, "states_at_fermi_level_per_eV_per_atom": 0.58, "unenhanced_sommerfeld_coefficient_mJ_per_K2_per_mol_of_atoms": 1.37, "density_g_per_cm3": 10.66, "volume_Å3_per_atom": 23.22, "magnetic_order": "none", "formation_energy_with_spin_orbit_eV_per_atom": -0.847, "band_gap_with_spin_orbit_eV": 0.0, "states_at_fermi_level_with_spin_orbit_per_eV_per_atom": 0.58, "dimensions_of_bonding": 3, "is_polar": false, "nearest_neighbours_Å": {"Ir–Sb": 2.6, "La–Ir": 3.23, "La–Sb": 3.29}, "neighbours": {"La1": "8 Ir at 3.23 to 3.70 Å and 9 Sb at 3.37 to 3.87 Å", "La2": "9 Sb at 3.29 to 3.80 Å and 6 Ir at 3.32 to 3.60 Å", "Ir1": "4 Sb (1 at 2.62, 1 at 2.64 and 2 at 2.66 Å), 2 Ir at 3.06 Å and 4 La (1 at 3.23, 1 at 3.43 and 2 at 3.46 Å)", "Ir2": "5 Sb (1 at 2.60, 3 at 2.62 and 1 at 2.67 Å) and 5 La (2 at 3.49, 2 at 3.54 and 1 at 3.68 Å)", "Ir3": "5 Sb at 2.63 to 2.74 Å and 5 La (2 at 3.32, 1 at 3.60 and 2 at 3.70 Å)", "Sb1": "3 Ir (1 at 2.60, 1 at 2.62 and 1 at 2.74 Å), 5 La (2 at 3.46, 2 at 3.50 and 1 at 3.80 Å) and 2 Sb at 3.49 Å", "Sb2": "3 Ir (2 at 2.63 and 1 at 2.67 Å), 4 La (2 at 3.29, 1 at 3.36 and 1 at 3.63 Å) and 4 Sb (2 at 3.32 and 2 at 3.49 Å)", "Sb3": "4 Ir (1 at 2.64, 2 at 2.66 and 1 at 2.69 Å), 5 La (2 at 3.34, 2 at 3.49 and 1 at 3.87 Å) and 1 Sb at 3.67 Å", "Sb4": "4 Ir (3 at 2.62 and 1 at 2.65 Å), 4 Sb (2 at 3.32 and 2 at 3.40 Å) and 4 La (1 at 3.35, 2 at 3.37 and 1 at 3.55 Å)"}, "lowest_mixture_of_other_formulas": [{"formula": "LaIr2Sb2", "space_group": "P4/nmm", "share_of_atoms": 0.741, "formation_energy_eV_per_atom": -0.754, "structure_is_by_analogy": true}, {"formula": "LaSb", "space_group": "Fm-3m", "share_of_atoms": 0.148, "formation_energy_eV_per_atom": -1.534, "structure_is_from": "the Materials Project"}, {"formula": "IrSb2", "space_group": "P2_1/c", "share_of_atoms": 0.111, "formation_energy_eV_per_atom": -0.434, "structure_is_from": "the Materials Project"}], "energy_above_that_mixture_meV_per_atom": -26}, "notes_on_the_results": {"notes": ["The relaxed crystal is itself among the listed phases, one from the Materials Project, and the Materials Project or the COD lists a sample in its space group.", "No lower state came from starting with parallel or opposed spins."]}, "run_times": {"relaxation_and_ground_state": ["The learned potential PET-MAD, first guess at the structure, which DFT may not use (36 atoms): 12 s on 4 vCPUs (AMD EPYC).", "Our DFT code, r²SCAN single point, 10 runs: from 17 s (36 atoms, 48 k-points, light settings) to 1.7 min (72 atoms, 24 k-points, spin-polarised, light settings) on 16 vCPUs (AMD EPYC), summing to 7.3 min.", "Our DFT code, r²SCAN relaxation (36 atoms, 48 k-points, 6 steps): 48 s on 16 vCPUs (AMD EPYC).", "Our DFT code, r²SCAN single point with band energies (36 atoms, 60 k-points, bands at 78 k-points): 73 s on 16 vCPUs (AMD EPYC).", "Our DFT code, r²SCAN single point with density of states (36 atoms, 30 k-points, 240-point k-mesh for the density of states): 45 s on 16 vCPUs (AMD EPYC).", "Our DFT code, r²SCAN+SOC single point with density of states (36 atoms, 30 k-points, 240-point k-mesh for the density of states): 3.5 min on 16 vCPUs (AMD EPYC).", "Together these used 3.6 vCPU-hours."]}}